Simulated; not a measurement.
{"formula": "Hf2PdSi2", "space_group": "Immm", "property": "band gap", "method": {"name": "HSE06, without phonons or spin–orbit coupling", "program": "dft", "known_error": "In our tests HSE06 closed several narrow gaps, of up to 0.3 eV, and an optical one of 0.75 eV. A zero can also be false where the real crystal has a lower symmetry."}, "values": {"band_gap_eV": 0.0}, "structure": {"cell": {"a": 3.793, "b": 5.371, "c": 8.087}, "sites": [["Hf", "4i", 0, 0, 0.2962], ["Pd", "2b", 0, 0.5, 0.5], ["Si", "4g", 0, 0.2812, 0]], "relaxed_in": "r²SCAN", "starting_structure": "a calculated one from the Alexandria database"}, "ground_state": {"method": "r²SCAN", "program": "dft", "energy_above_hull_meV_per_atom": 47, "band_gap_eV": 0.0, "band_gap_with_spin_orbit_eV": 0.0, "magnetic_order": "none"}, "run_times": {"this_property": ["HSE06 single point with band energies (5 atoms, 256 k-points, bands at 9 k-points): 20 s on 16 vCPUs (Intel Xeon)."]}}